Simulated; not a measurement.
{"defect": "N in place of Si", "place": "2.4 Å into the Si from interface 1, the (001) interface of Si₀.₇₅Ge₀.₂₅ under Si", "stack": "Si₀.₇₅Ge₀.₂₅ on Si(001)", "series": ["an impurity on one Si site of Si (at atom Si140) in a stack of Si₀.₇₅Ge₀.₂₅ on Si(001), by its element", "N on the Si site of Si in a stack of Si₀.₇₅Ge₀.₂₅ on Si(001), by its depth at interface 1, the (001) interface of Si₀.₇₅Ge₀.₂₅ under Si"], "model": "The clean cell has 240 atoms and is 12.2 × 12.2 Å in the plane. It repeats 17 Å of Si₀.₇₅Ge₀.₂₅ and 16 Å of Si, with no vacuum. The cell is a coherent (001) superlattice of 17 Å of Si₀.₇₅Ge₀.₂₅ and 16 Å of Si, with Si's r²SCAN lattice constant in the plane (a = 5.444 Å). The Si₀.₇₅Ge₀.₂₅ is compressed by 0.9%. The alloy is quasi-random, with nearly its mean composition in each plane, and its band edges are those of a small cell that was chosen to match larger random ones'. It was built from the ideal lattices, and r²SCAN relaxed its atoms and, with the alloy ordered, its period.", "method": "Plane-wave PAW DFT in our DFT code, with waves that fade out about a cutoff of 510 eV and end at 561, the one k-point (¼, ¼, ¼) and 0.01 eV of Gaussian smearing. The meta-GGA r²SCAN and the screened hybrid HSE06 each relaxed all the atoms, at a fixed lattice. The learned potential PET-MAD, which knows no charge, relaxed 46 starts near this site and proposed 12 forms. Rough neutral single points, and then the relaxed states' orbitals, suggested which charges could be stable with the Fermi level between about -0.3 and 1.1 eV on HSE06's scale below. No charge past ±4 was tried, nor past ±2 in a cell that differs from the clean one only by an O atom or an added H. r²SCAN relaxed the likeliest forms, and some that were built by rule, with the charge +1, 0 or −1. In each charge that it held, it also relaxed any new form among the lowest two that another learned potential found from those forms and 32 or more distortions. That search had two rounds, whose starts and forms are counted together, repeats included. The second had more and other distortions, and handed up to twice as many forms to r²SCAN. HSE06 relaxed the lowest of them and further starts, with the charge +1, 0 or −1. Each charge's lowest state was then solved again, in every functional, with a free spin and a search for lower electronic states. A charge counts only if it stays at the defect. Its periodic images are removed by this study's own solution of Komsa and Pasquarello's model, with a Gaussian charge and a fitted dipole between layers of calculated permittivity, lined up at the far atoms. As a check, HSE06 relaxed each state again in a cell of twice the area, without that search. A layer's band edges are calculated apart, in the same functional on a k-mesh, and lined up by the potential at its inner atoms. They are the bulk material's, and lack a thin layer's confinement, though a monolayer's are those of the lone sheet. A crystal's have r²SCAN's shift from spin–orbit coupling, which nothing else has, and a glass's lie in the tails of its bands. No energy has vibrations or temperature.", "known_errors": "Against 10 measured levels of dangling bonds at Si and SiC under SiO₂, HSE06 was 0.58 eV off on average (28% of the gap). That failed our check, as it did no better between like cases than predicting no change. On Si its +1/0 levels were on average 0.31 eV too low (28%), and its 0/−1 levels 0.13 eV too high (12%). On SiC those of a C adatom over a second-layer C, which may not be the measured centre, were 2.01 eV too high (62%). Against 46 measured levels of main-group defects in bulk crystals, placed in the middle of such stacks' channels, HSE06 gave a value for 43, and was 0.13 eV off on average (7% of the gap). That missed our marks, but beat predicting no change between like cases. Against 24 measured levels of transition metals placed likewise, HSE06 was 0.18 eV off on average (13% of the gap). That passed our check. Against 7 measured valence offsets of heterojunctions, HSE06 was 0.12 eV off on average (23% of their size). That missed our marks, but beat predicting no change between like cases. HSE06's isotropic hyperfine couplings were a median of 22% from 9 measured ones. That missed our marks, but beat predicting no change between like cases. This stack's HSE06 barrier for holes from Si₀.₇₅Ge₀.₂₅ into Si, as a mean over its interfaces, is 0.04 eV (21%) over the median of 4 laboratories' measurements. A 4×4 k-mesh moved r²SCAN's formation energies of seven defects by up to 0.03 eV (about 1%) in a stack on Si that is 12 Å wide, and a Si vacancy's by 0.18 eV (about 5%) in one of 11 Å. The search for forms had one round unless the method says two, and it can miss a lower one, above all in a glass. After one round, a harder search put some charge over 0.1 eV lower in r²SCAN in 18 of 70 random defects, by 0.55 eV on average (19% of those formation energies) and up to 1.3. After two, a third round did so in 8 of 50 others, by 0.47 eV on average (23% of those formation energies) and up to 1.0. A state with fewer than two unpaired electrons had our DFT code's light search for lower electronic states, and its standard one lowered none of 180 such states. In 139 defects, VASP's r²SCAN levels on the same structures differed by 0.02 eV on average (0.8% of the first layer's HSE06 gap).", "conventions": "Edges, levels and orbitals count from each functional's own valence edge of Si₀.₇₅Ge₀.₂₅, where that layer comes nearest to the defect. A formation energy has the Fermi level there, and exchanges atoms with N₂ molecules and Si. A solid element has its r²SCAN structure, a dense k-mesh, and no spin unless it's Cr, Mn, Fe, Co or Ni. Atoms keep their numbers in the clean stack. The near atoms' places count from the defect's centre, with z across the layers. Each is at its periodic image nearest that, so a bond may cross the cell's edge. An IAO charge is an atom's charge in our DFT code's intrinsic atomic orbitals. A distortion includes any shift of whole layers against each other, which so small a cell can exaggerate.", "the_site_in_the_clean_stack_in_HSE06": {"atoms": [{"atom": "Si140", "bonds_angstrom": ["Si 2.354", "Si 2.355", "Si 2.359", "Si 2.362"], "bond_angles_degrees": [108.4, 109.5, 109.5, 109.5, 109.8, 110.1], "iao_charge": 0.0}]}, "band_edges_eV": {"HSE06": {"Si₀.₇₅Ge₀.₂₅": {"valence": 0.0, "conduction": 0.91}, "Si": {"valence": -0.26, "conduction": 0.86}}, "HISS": {"Si₀.₇₅Ge₀.₂₅": {"valence": 0.0, "conduction": 1.17}, "Si": {"valence": -0.28, "conduction": 1.12}}, "TASK": {"Si₀.₇₅Ge₀.₂₅": {"valence": 0.0, "conduction": 0.83}, "Si": {"valence": -0.25, "conduction": 0.75}}, "r²SCAN": {"Si₀.₇₅Ge₀.₂₅": {"valence": 0.0, "conduction": 0.57}, "Si": {"valence": -0.24, "conduction": 0.52}}, "G₀W₀ from HSE06, in the bulk crystal, on HSE06's scale, with no like correction to the defect's levels": {"known_error": "G₀W₀'s edges aren't shown to be better than the hybrids'. It has no vertex terms or vibrations, its gap of Si is 1.41 eV, or 26% over the 1.12 measured at room temperature, and a start from r²SCAN made seven crystals' gaps 6 to 15% narrower.", "Si₀.₇₅Ge₀.₂₅": {"valence": -0.55, "conduction": 0.62}, "Si": {"valence": -0.81, "conduction": 0.6}}}, "lowest held charges as the Fermi level rises through the gap of Si₀.₇₅Ge₀.₂₅": {"HSE06": ["+1", "0", "−1"], "HISS": ["+1", "0", "−1"], "TASK": ["0", "−1"], "r²SCAN": ["0", "−1"]}, "charge_transition_levels": [{"charges": "+1/0", "eV": {"HSE06": 0.13, "HISS": 0.15, "TASK": -0.15, "r²SCAN": -0.13}, "against Si₀.₇₅Ge₀.₂₅": {"in the gap": ["HSE06", "HISS"], "under the valence edge": ["TASK", "r²SCAN"]}, "in_HSE06": {"both_charges_can_be_the_lowest": true, "mass_weighted_distortion_angstrom_root_u": 5.4, "note": "The two charges differ in their bonds, so the distortion and any relaxation energy include that rebonding, which may have a barrier.", "from the edges of Si₀.₇₅Ge₀.₂₅, eV": {"over_valence": 0.13, "under_conduction": 0.78}, "from the edges of Si, eV": {"over_valence": 0.39, "under_conduction": 0.73}, "at the fixed atoms of charge +1": {"vertical_level_eV": 0.49, "relaxation_energy_eV": 0.36}, "at the fixed atoms of charge 0": {"vertical_level_eV": -0.24, "relaxation_energy_eV": 0.37}, "eV in a cell of twice the area": 0.13}}, {"charges": "0/−1", "eV": {"HSE06": 0.62, "HISS": 0.91, "TASK": 0.53, "r²SCAN": 0.4}, "against Si₀.₇₅Ge₀.₂₅": {"in the gap": ["HSE06", "HISS", "TASK", "r²SCAN"]}, "in_HSE06": {"both_charges_can_be_the_lowest": true, "mass_weighted_distortion_angstrom_root_u": 2.2, "from the edges of Si₀.₇₅Ge₀.₂₅, eV": {"over_valence": 0.62, "under_conduction": 0.29}, "from the edges of Si, eV": {"over_valence": 0.88, "under_conduction": 0.24}, "at the fixed atoms of charge 0": {"vertical_level_eV": 0.81, "relaxation_energy_eV": 0.19}, "at the fixed atoms of charge −1": {"vertical_level_eV": 0.34, "relaxation_energy_eV": 0.28}, "eV in a cell of twice the area": 0.62}}], "U = E(q+1) + E(q−1) − 2E(q), in eV, by q": {"0": {"HSE06": 0.49, "HISS": 0.76, "TASK": 0.67, "r²SCAN": 0.54}}, "charge_states": [{"charge": "+1", "formation_energy_eV": {"HSE06": 1.53, "HISS": 1.64, "r²SCAN": 1.52}, "in_HSE06": {"net_spin_moment_mu_B": 0, "atoms": [{"atom": "N241", "bonds_angstrom": {"Si150": 2.005, "Si130": 2.007, "Si145": 2.014, "Si125": 2.022}, "bond_angles_degrees": [108.6, 109.2, 109.4, 109.7, 110.0, 110.0], "iao_charge": -0.79}], "new_bonds_angstrom": {"Si125–N241": 2.02, "Si130–N241": 2.01, "Si145–N241": 2.01, "Si150–N241": 2.0}, "largest_move_of_a_host_atom_angstrom": {"within 5 Å": 0.35, "beyond": 0.09}, "localised_orbitals": [{"eV": 0.48, "spin": "both", "filling": 0.0, "share_on_the_near_atoms": 0.62, "largest_shares": {"Si125": 0.09, "N241": 0.08, "Si145": 0.08, "Si150": 0.08}}], "included_correction_for_periodic_images_eV": 0.06, "near_atoms_angstrom": {"N241": [-0.16, 0.45, -0.34], "Si150": [1.39, 0.97, 0.81], "Si130": [0.38, -1.1, -1.49], "Si145": [-1.72, -0.08, 0.81], "Si125": [-0.69, 2.02, -1.51], "Si152": [2.2, -0.75, 2.29], "Si160": [-1.32, -1.93, 2.29], "Si132": [1.05, -3.09, -0.3], "Si156": [0.99, 2.83, 2.29], "Si133": [3.37, 1.65, -0.38], "Si155": [-2.53, 1.65, 2.29], "Si112": [2.21, -0.72, -3.0], "Ge120": [-1.35, -1.93, -2.98], "Si135": [-3.71, -0.76, -0.38], "Si170": [0.45, -1.38, 3.72], "Si149": [-0.76, -3.81, 1.01], "Si142": [2.92, -2.58, 1.01]}}, "change of HSE06's formation energy in a cell of twice the area, eV": 0.01, "higher_forms_without_the_electronic_search": {"HSE06": [{"eV_higher": 0.2, "net_spin_moment_mu_B": 0, "new_bonds_angstrom": {"Si130–N241": 1.85, "Si145–N241": 1.86, "Si150–N241": 1.86}}], "r²SCAN": [{"eV_higher": 0.13, "net_spin_moment_mu_B": 0, "new_bonds_angstrom": {"Si130–N241": 1.86, "Si145–N241": 1.87, "Si150–N241": 1.86}}, {"eV_higher": 0.17, "net_spin_moment_mu_B": 0, "new_bonds_angstrom": {"Si125–N241": 1.87, "Si130–N241": 1.87, "Si150–N241": 1.86}}, {"eV_higher": 0.8, "net_spin_moment_mu_B": 0, "new_bonds_angstrom": {"Si125–N241": 1.82, "Si130–Si150": 2.48, "Si130–N241": 1.8, "Si145–N241": 1.82}, "broken_bonds_angstrom": {"Ge120–Si130": 3.48}}, {"eV_higher": 0.9, "net_spin_moment_mu_B": 0, "new_bonds_angstrom": {"Si125–N241": 1.81, "Si130–Si145": 2.45, "Si130–N241": 1.79, "Si150–N241": 1.82}, "broken_bonds_angstrom": {"Si112–Si130": 3.71}}]}}, {"charge": "0", "formation_energy_eV": {"HSE06": 1.66, "HISS": 1.79, "r²SCAN": 1.39}, "in_HSE06": {"net_spin_moment_mu_B": 1, "atoms": [{"atom": "N241", "bonds_angstrom": {"Si130": 1.832, "Si150": 1.834, "Si145": 1.839}, "bond_angles_degrees": [117.4, 118.4, 119.2], "iao_charge": -0.96}, {"atom": "Si125", "bonds_angstrom": {"Si115": 2.317, "Si131": 2.319, "Si116": 2.325}, "bond_angles_degrees": [111.8, 113.0, 113.9], "iao_charge": -0.03, "iao_charge_in_the_clean_stack": 0.0}], "new_bonds_angstrom": {"Si130–N241": 1.83, "Si145–N241": 1.84, "Si150–N241": 1.83}, "largest_move_of_a_host_atom_angstrom": {"within 5 Å": 0.41, "beyond": 0.14}, "hirshfeld_spins": {"Si125": 0.48}, "hyperfine_couplings_MHz": [{"atom": "Si125", "isotope": "Si-29", "isotropic": -244.3, "principal_values": [-373.0, -180.0, -179.9]}, {"atom": "Si129", "isotope": "Si-29", "isotropic": -32.6, "principal_values": [-40.9, -29.1, -27.8]}, {"atom": "N241", "isotope": "N-14", "isotropic": 27.4, "principal_values": [24.9, 24.9, 32.4]}, {"atom": "Si115", "isotope": "Si-29", "isotropic": 9.2, "principal_values": [6.4, 9.8, 11.5]}], "included_correction_for_periodic_images_eV": 0.0, "near_atoms_angstrom": {"N241": [0.0, 0.0, 0.0], "Si130": [0.42, -1.18, -1.34], "Si150": [1.39, 0.81, 0.88], "Si145": [-1.61, -0.19, 0.87], "Si125": [-0.84, 2.44, -1.83], "Si160": [-1.34, -2.01, 2.36], "Si152": [2.27, -0.81, 2.37], "Si132": [1.08, -3.19, -0.29], "Si156": [0.99, 2.75, 2.26], "Si133": [3.33, 1.6, -0.36], "Si155": [-2.48, 1.6, 2.25], "Ge120": [-1.32, -1.88, -2.92], "Si112": [2.18, -0.71, -2.94], "Si135": [-3.65, -0.72, -0.36], "Si170": [0.47, -1.43, 3.75], "Si149": [-0.75, -3.85, 1.03], "Si142": [2.94, -2.62, 1.04], "Si131": [-1.43, 4.13, -0.35], "Si116": [1.03, 2.93, -3.12], "Si115": [-2.65, 1.75, -3.1]}}, "change of HSE06's formation energy in a cell of twice the area, eV": 0.0, "higher_forms_without_the_electronic_search": {"HSE06": [{"eV_higher": 0.33, "net_spin_moment_mu_B": 1, "new_bonds_angstrom": {"Si125–N241": 2.03, "Si130–N241": 2.0, "Si145–N241": 2.02, "Si150–N241": 2.0}}], "r²SCAN": [{"eV_higher": 0.04, "net_spin_moment_mu_B": 1, "new_bonds_angstrom": {"Si125–N241": 1.84, "Si130–N241": 1.84, "Si150–N241": 1.84}}, {"eV_higher": 0.1, "net_spin_moment_mu_B": 1, "new_bonds_angstrom": {"Si125–N241": 1.84, "Si130–N241": 1.84, "Si145–N241": 1.84}}, {"eV_higher": 0.31, "net_spin_moment_mu_B": 1, "new_bonds_angstrom": {"Si125–N241": 2.05, "Si130–N241": 2.01, "Si145–N241": 2.03, "Si150–N241": 2.01}}]}}, {"charge": "−1", "formation_energy_eV": {"HSE06": 2.28, "HISS": 2.7, "r²SCAN": 1.79}, "in_HSE06": {"net_spin_moment_mu_B": 0, "atoms": [{"atom": "N241", "bonds_angstrom": {"Si150": 1.814, "Si130": 1.815, "Si145": 1.821}, "bond_angles_degrees": [119.0, 119.8, 120.9], "iao_charge": -0.99}], "new_bonds_angstrom": {"Si130–N241": 1.81, "Si145–N241": 1.82, "Si150–N241": 1.81}, "largest_move_of_a_host_atom_angstrom": {"within 5 Å": 0.42, "beyond": 0.15}, "localised_orbitals": [{"eV": 0.29, "spin": "both", "filling": 1.0, "share_on_the_near_atoms": 0.52, "largest_shares": {"Si125": 0.35, "N241": 0.07}}], "included_correction_for_periodic_images_eV": 0.04, "near_atoms_angstrom": {"N241": [0.06, -0.16, 0.12], "Si145": [-1.6, -0.21, 0.87], "Si130": [0.43, -1.2, -1.32], "Si150": [1.41, 0.78, 0.89], "Si125": [-0.78, 2.22, -1.67], "Si160": [-1.34, -2.02, 2.36], "Si152": [2.29, -0.82, 2.38], "Si132": [1.09, -3.21, -0.3], "Si156": [0.99, 2.74, 2.24], "Si155": [-2.47, 1.6, 2.23], "Si133": [3.32, 1.59, -0.37], "Ge120": [-1.32, -1.86, -2.92], "Si112": [2.17, -0.7, -2.93], "Si135": [-3.64, -0.7, -0.37], "Si170": [0.47, -1.44, 3.74], "Si149": [-0.75, -3.86, 1.03], "Si142": [2.94, -2.63, 1.03]}}, "change of HSE06's formation energy in a cell of twice the area, eV": 0.01, "higher_forms_without_the_electronic_search": {"r²SCAN": [{"eV_higher": 0.05, "net_spin_moment_mu_B": 0, "new_bonds_angstrom": {"Si125–N241": 1.83, "Si130–N241": 1.82, "Si150–N241": 1.83}}, {"eV_higher": 0.12, "net_spin_moment_mu_B": 0, "new_bonds_angstrom": {"Si125–N241": 1.83, "Si145–N241": 1.82, "Si150–N241": 1.83}}, {"eV_higher": 0.42, "net_spin_moment_mu_B": 0, "new_bonds_angstrom": {"Si125–N241": 2.06, "Si130–N241": 2.01, "Si145–N241": 2.03, "Si150–N241": 2.01}}]}}], "agreement_of_the_functionals": {"formation_energies_of_one_sign": "3 of 3"}, "run_times": ["r²SCAN relaxation in our DFT code (240 atoms): 38 s on 16 vCPUs (AMD EPYC).", "search of the defect's forms with the learned potential PET-MAD, 2 runs (240 atoms): 135 to 214 s each on 16 vCPUs (AMD EPYC, Intel Xeon).", "r²SCAN single point with a search for lower states in our DFT code (240 atoms): 121 s on 16 vCPUs (AMD EPYC).", "r²SCAN rough single points on the proposed forms in our DFT code, 4 runs (240 atoms): 73 to 154 s each on 16 vCPUs (AMD EPYC 9755, Intel Xeon 6975P-C).", "r²SCAN relaxation in our DFT code, 21 runs (240 atoms): 10 to 18 s each on one H100.", "relaxations with a learned potential, and not DFT, 6 runs (240 atoms): 3 to 15 s each on one shared H100.", "r²SCAN single point with a search for lower states in our DFT code, 3 runs (240 atoms): 12 to 14 s each on one H100.", "HSE06 relaxation in our DFT code, 2 runs (240 to 480 atoms): 15 to 34 s each on one H200.", "HSE06 single point with a search for lower states in our DFT code (240 atoms): 36 s on one H200.", "HSE06 relaxation in our DFT code, 8 runs (240 to 480 atoms): 17 to 57 s each on one H100.", "HSE06 single point with a search for lower states in our DFT code, 7 runs (240 atoms): 39 to 68 s each on one H100.", "HISS single point with a search for lower states in our DFT code, 3 runs (240 atoms): 51 to 89 s each on one H100.", "HISS single point with a search for lower states in our DFT code (240 atoms): 59 s on one H200.", "TASK single point with a search for lower states in our DFT code, 3 runs (240 atoms): 13 to 15 s each on one H100.", "TASK single point with a search for lower states in our DFT code (240 atoms): 140 s on 16 vCPUs (AMD EPYC)."]}